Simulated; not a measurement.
{"step": "CH2NH2* → CHNH2* + H*", "face": "Co(0001)", "about": "Part of a network of reactions for the thermal atomic layer deposition of Co on itself. The slab was cut from the crystal at rev-vdW-DF2's lattice (a = 2.478, c = 4.003 Å), and is 6.0 Å thick, with its lowest 50% of atoms held. It's a magnet in rev-vdW-DF2, with up to 1.7 μB on an atom, and the learned potentials that proposed its structures take no spin. In rev-vdW-DF2's tests of this slab with Cl, CO and an adatom, a finer k-mesh than the energies' moved an energy of adsorption by up to 0.02 eV (1.2%), a wider cell (where the site was the same) by 0.01 eV (0.7%), and more held layers by 0.02 eV (0.9%), where the percentages are of those energies' mean size. r²SCAN+rVV10 makes the clean slab a stronger magnet than rev-vdW-DF2 does (1.80 μB an atom against 1.67), and can stand apart on it: counted from CH₄ and H₂, it puts a C atom 0.67 eV higher, against at most 0.13 on the pure metals without spin.", "method": "Plane-wave PAW DFT in our DFT code. rev-vdW-DF2 made the structures and vibrations, from starts that learned potentials proposed, and r²SCAN+rVV10, optB88-vdW and RPBE are single points on those structures. optB88-vdW is close kin to rev-vdW-DF2, so their agreement shows little, and RPBE has no dispersion, so it binds large fragments too weakly. A star marks what is adsorbed. Each fragment is alone in its cell on a clean face, where a film that grows is crowded and rough. Energies are electronic, with no zero-point energy unless they say so. The slab is Co64, with its lowest 32 atoms held, in a cell of 0.85 nm² by 22.5 Å, with a dipole correction. Its k-mesh is 2×2 shifted for structures and 3×3 shifted for energies, which are extrapolated from a Gaussian smearing of 0.2 eV. Each energy had a search for lower electronic states. rev-vdW-DF2's also tested for a magnet, and the other methods have spin only where it found one. Wavenumbers are with the slab held still, so by the reduced mass the stretch of a bond to one of its atoms is too low, by up to about half where that atom is much the lighter. Reactants and products are each at their lowest found, and apart, from runs that aren't among those timed here. Atoms count as bonded within 1.22 times the sum of their covalent radii plus 0.1 Å, and hollows of different stacking aren't told apart.", "search": "The learned potential PET-MAD began 18 scans and 40 guesses with the bonds half made, and refined the lowest, which it also tried at 24 other places. Another learned potential climbed from 32 copies of the lowest tops. DFT tried 2 of the lowest paths, and a lower one may exist. Moves between sites and conformers are taken to be faster than the step. One calculator jumped between all these structures, which is the likely cause of any warning on its trajectory's energy.", "known_errors": ["Against 15 barriers of small molecules on Ru, Rh, Ir and NiAl, derived from measurements (three are those of functionals that match molecular beams, one of them RPBE), the mean absolute error was 0.41 eV (46% of the mean size) in rev-vdW-DF2, 0.50 (55%) in r²SCAN+rVV10, 0.35 (39%) in optB88-vdW and 0.16 (18%) in RPBE. On average rev-vdW-DF2 put the 7 from the gas 0.56 eV (77%) too low, the 5 splittings on the surface 0.29 eV (31%) too low and the 3 recombinations 0.28 eV (22%) too high. In rev-vdW-DF2, 29 differences between them of over 0.2 eV (0.87 on average) were 58% off, and 86% had the right sign. So rev-vdW-DF2 missed our pass mark (0.2 eV and 25%, with differences under 50% off and 85% right in sign). RPBE met it. Trends between faces are barely tested. No measured case had a halogen, a precursor or a large ligand, or was on Mo or a silicide.", "A random 162 steps were searched again on PET-MAD alone, about three times as hard and from another seed. In rev-vdW-DF2 its top was over 0.1 eV lower (about 14% of a typical barrier) in 24, and that much higher in 11. Only 10 of the lower ones were converged saddles that lead to the products, and those were at most 0.5 eV lower.", "As a test of the program alone, VASP made r²SCAN+rVV10 single points on the same structures for 1099 steps of smaller fragments without spin. Its barriers differed from our DFT code's by a mean 0.004 eV (0.6% of their mean size), and by at most 0.03."], "outcome": "The top is a saddle that was converged on DFT's forces, with a negative curvature along its mode. DFT relaxations from its two sides gave the structures before and after it. Those could stop at 0.05 eV/Å, so either may be a shelf and no true minimum.", "top_above_the_reactants_eV": {"rev-vdW-DF2": 0.54, "r²SCAN+rVV10": 0.71, "optB88-vdW": 0.58, "RPBE": 0.63, "range": "0.17 eV, 28% of their mean size (0.17 eV without RPBE)"}, "reaction_energy_eV": {"rev-vdW-DF2": -0.04, "r²SCAN+rVV10": -0.02, "optB88-vdW": 0.04, "RPBE": 0.09, "range": "0.13 eV, of values near zero (0.08 eV without RPBE)", "signs": "differ"}, "rates": {"about": "By transition-state theory, at kT/h over the highest in free energy of the top and the two sides, with no tunnelling, diffusion or count of equivalent paths. Where two fragments meet, a constant is per site, and is to be multiplied by both coverages. The adsorbate's atoms vibrate harmonically on a rigid slab, with imaginary modes and those under 50 cm⁻¹ raised to that, which understates the entropy of what is loosely bound.", "°C": [200, 300, 400], "forward": {"rev-vdW-DF2_zero_point_change_to_the_top_eV": -0.12, "rev-vdW-DF2_prefactor_over_the_top_at_300_°C_per_s": "3.5e+12", "log10_rate_constant_per_s": {"rev-vdW-DF2": [8.1, 8.9, 9.5], "r²SCAN+rVV10": [6.3, 7.4, 8.2], "optB88-vdW": [7.7, 8.5, 9.2], "RPBE": [7.1, 8.1, 8.8], "range": [1.8, 1.5, 1.3], "range_without_RPBE": [1.8, 1.5, 1.3]}}, "backward": {"rev-vdW-DF2_zero_point_change_to_the_top_eV": 0.01, "rev-vdW-DF2_prefactor_over_the_top_at_300_°C_per_s": "9.4e+12", "log10_rate_constant_per_s": {"rev-vdW-DF2": [6.7, 7.8, 8.6], "r²SCAN+rVV10": [5.0, 6.5, 7.5], "optB88-vdW": [7.1, 8.1, 8.9], "RPBE": [7.1, 8.1, 8.9], "range": [2.1, 1.6, 1.4], "range_without_RPBE": [2.1, 1.6, 1.4]}}}, "in_rev-vdW-DF2": {"apart": {"CH2NH2*": "C to 2 Co; N to 1 Co", "CHNH2*": "C to 3 Co; N to 1 Co", "H*": "H to 3 Co"}, "along_the_path": {"before": {"eV_against_the_top_on_the_structures_mesh": -0.51, "parting_C1–H3_Å": 1.11, "bonded": "C to 2 Co; N to 1 Co"}, "top": {"eV_against_the_top_on_the_structures_mesh": 0.0, "parting_C1–H3_Å": 1.66, "bonded": "C to 2 Co; H to 1 Co; N to 1 Co"}, "after": {"eV_against_the_top_on_the_structures_mesh": -0.5, "parting_C1–H3_Å": 2.72, "bonded": "C to 2 Co; H to 3 Co; N to 1 Co"}}, "at_the_top": {"bonds_to_the_slab_Å": {"C1–Co(s)": [1.93, 1.97], "H3–Co(s)": [1.52], "N4–Co(s)": [2.01]}, "own_bonds_Å": {"C1–H2": 1.1, "C1–N4": 1.48, "N4–H5": 1.03, "N4–H6": 1.03}, "bader_charge_e": -0.34, "bader_charges_e": {"C1": -0.04, "H2": 0.04, "H3": -0.08, "N4": -1.0, "H5": 0.38, "H6": 0.37}, "work_function_eV": {"clean": 5.21, "with_it": 4.2}, "d_band_centre_of_the_bonded_atoms_when_clean_eV": -1.39, "moment_of_the_cell_μB": {"clean": 106.89, "with_it": 105.04}, "largest_move_of_a_slab_atom_Å": 0.09, "wavenumbers_cm-1": "827i 149 183 309 367 467 499 571 798 911 946 1080 1203 1538 1826 2920 3302 3390", "structure_Å": "C1 0.00 0.00 1.56; H2 -0.23 -0.70 2.38; H3 1.61 -0.37 1.54; N4 0.02 1.41 2.00; H5 -0.80 1.65 2.57; H6 0.88 1.68 2.50; Co(s) -1.27 -0.25 0.07; Co(s) 1.21 -0.27 0.08; Co(s) -0.05 1.97 0.07"}}, "run_times": ["a search for a fragment's poses with the learned potential PET-MAD (70 atoms): 150 s on 16 vCPUs (Intel Xeon).", "a search for a step's saddles with the learned potential PET-MAD (70 atoms): 624 s on 16 vCPUs (AMD EPYC).", "rev-vdW-DF2 search for a saddle and its ends in our DFT code, with the learned potential PET-MAD choosing the steps (70 atoms): 935 s on 16 vCPUs (AMD EPYC).", "rev-vdW-DF2 relaxation of a slab in our DFT code (64 atoms): 82 s on 16 vCPUs (Intel Xeon).", "rev-vdW-DF2 single point on a slab in our DFT code, with a search for lower electronic states, 3 runs (64 to 70 atoms): 138 to 495 s each on 16 vCPUs (Intel Xeon).", "r²SCAN+rVV10 single point on a slab in our DFT code, with a search for lower electronic states, 2 runs (64 to 70 atoms): 241 to 325 s each on 16 vCPUs (AMD EPYC, Intel Xeon).", "optB88-vdW single point on a slab in our DFT code, with a search for lower electronic states, 2 runs (64 to 70 atoms): 174 to 277 s each on 16 vCPUs (AMD EPYC, Intel Xeon).", "RPBE single point on a slab in our DFT code, with a search for lower electronic states, 2 runs (64 to 70 atoms): 124 to 133 s each on 16 vCPUs (AMD EPYC).", "searches for saddles and their ends with a learned potential, and not DFT (70 atoms): 7 s on one shared H100.", "rev-vdW-DF2 force constants of an adsorbate by finite differences in our DFT code (70 atoms): 836 s on 16 vCPUs (AMD EPYC)."]}